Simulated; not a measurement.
{"formula": "Lu3Y5O12", "space_group": "P1", "property": "electronic permittivity and Born charges", "method": {"name": "HSE06 perturbation theory, with the ions held, on the structure from r²SCAN", "program": "dft", "known_error": "In our tests of HSE06 on 19 crystals without moments, the electronic permittivity was typically 2% from the measured one, and at worst 35% too low."}, "notes": ["The indices and the reflectance, at normal incidence, hold well below the gap and above the vibrations, and the polarisability is by Clausius and Mossotti's relation. A single permittivity is a mean over directions, and the single index and the reflectance follow from the mean electronic permittivity. The principal indices are listed lowest first, and the birefringence is their spread.", "Tensors have x along a and y in the plane of a and b, and a Born tensor is that of the atom at its site's listed position, with a row for each direction of the field. An element's sites are numbered in the structure's order.", "The structure's stability wasn't tested in HSE06.", "The remaining notes are on the crystal's structure and ground state.", "The gap in r²SCAN is typically 20 to 30% too narrow, by our tests."], "values": {"electronic_permittivity": 3.58, "refractive_index": 1.89, "principal_refractive_indices": [1.89, 1.891, 1.892], "birefringence": 0.002, "reflectance_below_the_gap": 0.095, "electronic_polarisability_Å3_per_formula_unit": 32.1, "electronic_permittivity_tensor": [[3.58, 0, 0], [0, 3.58, 0], [0, 0, 3.57]], "born_charges_e": [{"site": "Lu1", "mean": 3.51, "tensor": [[3.75, -0.31, -0.11], [-0.31, 3.54, 0.08], [-0.14, 0.11, 3.23]]}, {"site": "Lu2", "mean": 3.51, "tensor": [[3.25, -0.13, 0.02], [-0.09, 3.72, -0.29], [0, -0.32, 3.55]]}, {"site": "Lu3", "mean": 3.51, "tensor": [[3.3, 0.1, 0.11], [0.06, 3.85, 0.25], [0.09, 0.21, 3.38]]}, {"site": "Lu4", "mean": 3.51, "tensor": [[3.24, 0.09, 0.13], [0.05, 3.89, 0.27], [0.1, 0.23, 3.4]]}, {"site": "Lu5", "mean": 3.51, "tensor": [[3.73, 0.06, 0.3], [0.02, 3.26, 0.09], [0.31, 0.12, 3.53]]}, {"site": "Lu6", "mean": 3.51, "tensor": [[3.74, 0.22, -0.18], [0.26, 3.41, -0.2], [-0.16, -0.17, 3.38]]}, {"site": "Y1", "mean": 3.61, "tensor": [[3.84, 0.06, 0.24], [0.02, 3.36, 0.1], [0.27, 0.12, 3.64]]}, {"site": "Y2", "mean": 3.61, "tensor": [[3.37, 0.04, -0.14], [0.05, 3.41, 0.1], [-0.11, 0.08, 4.05]]}, {"site": "Y3", "mean": 3.73, "tensor": [[3.99, 0.39, 0.05], [0.39, 3.05, 0], [-0.01, -0.02, 4.15]]}, {"site": "Y4", "mean": 3.74, "tensor": [[2.89, 0.02, 0.02], [0.03, 4.15, -0.06], [0.01, 0.01, 4.17]]}, {"site": "Y5", "mean": 3.61, "tensor": [[3.38, 0.08, -0.12], [0.08, 3.43, 0.08], [-0.09, 0.05, 4.04]]}, {"site": "Y6", "mean": 3.61, "tensor": [[3.4, -0.14, -0.01], [-0.1, 3.81, -0.27], [-0.04, -0.29, 3.62]]}, {"site": "Y7", "mean": 3.61, "tensor": [[3.86, -0.27, -0.08], [-0.27, 3.65, 0.05], [-0.11, 0.08, 3.33]]}, {"site": "Y8", "mean": 3.61, "tensor": [[3.87, 0.23, -0.19], [0.26, 3.47, -0.2], [-0.17, -0.17, 3.51]]}, {"site": "Y9", "mean": 3.74, "tensor": [[4.06, -0.23, 0.35], [-0.17, 3.89, 0.51], [0.38, 0.47, 3.29]]}, {"site": "Y10", "mean": 3.74, "tensor": [[4.01, -0.17, -0.36], [-0.23, 3.89, -0.49], [-0.32, -0.5, 3.31]]}, {"site": "O1", "mean": -2.42, "tensor": [[-2.41, -0.22, 0.14], [-0.17, -2.5, 0.19], [0.17, 0.27, -2.35]]}, {"site": "O2", "mean": -2.42, "tensor": [[-2.72, 0.17, -0.23], [0.09, -2.25, -0.01], [-0.18, 0.01, -2.3]]}, {"site": "O3", "mean": -2.39, "tensor": [[-2.36, -0.04, 0.24], [-0.09, -2.18, 0.09], [0.32, 0.01, -2.62]]}, {"site": "O4", "mean": -2.38, "tensor": [[-2.33, 0.22, 0.11], [0.23, -2.6, -0.28], [0.06, -0.16, -2.22]]}, {"site": "O5", "mean": -2.4, "tensor": [[-2.17, 0.01, -0.02], [-0.09, -2.82, 0.02], [-0.03, -0.03, -2.21]]}, {"site": "O6", "mean": -2.38, "tensor": [[-2.33, 0, -0.25], [-0.05, -2.13, -0.11], [-0.23, -0.01, -2.68]]}, {"site": "O7", "mean": -2.4, "tensor": [[-2.69, 0.08, 0.29], [0.09, -2.26, -0.01], [0.19, 0, -2.26]]}, {"site": "O8", "mean": -2.4, "tensor": [[-2.72, -0.29, -0.02], [-0.18, -2.27, 0.02], [0.03, 0.04, -2.21]]}, {"site": "O9", "mean": -2.4, "tensor": [[-2.35, 0.22, -0.07], [0.31, -2.59, 0.22], [-0.07, 0.15, -2.27]]}, {"site": "O10", "mean": -2.4, "tensor": [[-2.35, 0.21, -0.08], [0.3, -2.59, 0.22], [-0.07, 0.15, -2.27]]}, {"site": "O11", "mean": -2.41, "tensor": [[-2.69, -0.29, -0.07], [-0.2, -2.27, 0], [-0.03, 0.02, -2.26]]}, {"site": "O12", "mean": -2.38, "tensor": [[-2.71, 0.09, 0.3], [0.08, -2.22, -0.02], [0.18, 0, -2.22]]}, {"site": "O13", "mean": -2.4, "tensor": [[-2.37, -0.01, -0.26], [-0.06, -2.17, -0.11], [-0.25, -0.01, -2.67]]}, {"site": "O14", "mean": -2.41, "tensor": [[-2.14, -0.01, -0.03], [-0.11, -2.81, 0.08], [-0.02, 0.03, -2.27]]}, {"site": "O15", "mean": -2.43, "tensor": [[-2.41, 0.21, 0.11], [0.21, -2.6, -0.25], [0.06, -0.17, -2.27]]}, {"site": "O16", "mean": -2.4, "tensor": [[-2.4, -0.04, 0.22], [-0.1, -2.18, 0.04], [0.29, 0, -2.63]]}, {"site": "O17", "mean": -2.41, "tensor": [[-2.38, -0.2, 0.11], [-0.16, -2.54, 0.21], [0.14, 0.3, -2.32]]}, {"site": "O18", "mean": -2.4, "tensor": [[-2.72, 0.17, -0.24], [0.08, -2.22, 0], [-0.17, 0.01, -2.27]]}, {"site": "O19", "mean": -2.38, "tensor": [[-2.15, -0.02, 0], [0.03, -2.38, -0.25], [0.1, -0.3, -2.62]]}, {"site": "O20", "mean": -2.41, "tensor": [[-2.42, -0.17, -0.17], [-0.2, -2.5, -0.19], [-0.26, -0.24, -2.3]]}, {"site": "O21", "mean": -2.4, "tensor": [[-2.17, 0.01, 0.02], [0.06, -2.37, 0.28], [-0.07, 0.24, -2.67]]}, {"site": "O22", "mean": -2.4, "tensor": [[-2.15, 0.02, 0], [0.07, -2.36, 0.25], [-0.08, 0.2, -2.69]]}, {"site": "O23", "mean": -2.42, "tensor": [[-2.38, -0.16, -0.14], [-0.21, -2.54, -0.19], [-0.21, -0.25, -2.35]]}, {"site": "O24", "mean": -2.43, "tensor": [[-2.18, -0.01, 0.03], [0.03, -2.42, -0.21], [0.1, -0.26, -2.68]]}]}, "structure": {"cell": {"a": 9.106, "b": 9.097, "c": 9.114, "alpha": 109.45, "beta": 109.54, "gamma": 109.42}, "sites": [["Lu", "1a", 0, 0, 0], ["Lu", "1a", 0.0335, 0.8156, 0.2806], ["Lu", "1a", 0.2481, 0.7827, 0.9656], ["Lu", "1a", 0.314, 0.2822, 0.5297], ["Lu", "1a", 0.533, 0.7504, 0.7176], ["Lu", "1a", 0.8152, 0.2813, 0.0314], ["Y", "1a", 0.0323, 0.315, 0.782], ["Y", "1a", 0.0653, 0.564, 0.4988], ["Y", "1a", 0.2815, 0.5325, 0.2494], ["Y", "1a", 0.2835, 0.0317, 0.7475], ["Y", "1a", 0.5009, 0.5013, 0.9977], ["Y", "1a", 0.5302, 0.2482, 0.2148], ["Y", "1a", 0.5627, 0.0638, 0.4984], ["Y", "1a", 0.7519, 0.7831, 0.4685], ["Y", "1a", 0.7823, 0.5343, 0.7528], ["Y", "1a", 0.7819, 0.0306, 0.2456], ["O", "1a", 0.0103, 0.5241, 0.7083], ["O", "1a", 0.0131, 0.7931, 0.5188], ["O", "1a", 0.026, 0.7645, 0.0243], ["O", "1a", 0.0384, 0.5629, 0.2333], ["O", "1a", 0.0533, 0.2588, 0.0108], ["O", "1a", 0.0565, 0.0769, 0.2795], ["O", "1a", 0.2403, 0.2614, 0.7339], ["O", "1a", 0.2458, 0.0407, 0.9849], ["O", "1a", 0.2727, 0.4885, 0.4783], ["O", "1a", 0.2932, 0.5785, 0.0209], ["O", "1a", 0.3095, 0.0199, 0.5048], ["O", "1a", 0.3288, 0.8035, 0.7645], ["O", "1a", 0.5073, 0.9856, 0.2133], ["O", "1a", 0.5105, 0.8033, 0.4935], ["O", "1a", 0.5218, 0.5017, 0.2592], ["O", "1a", 0.5402, 0.3045, 0.4786], ["O", "1a", 0.5511, 0.5452, 0.7886], ["O", "1a", 0.5562, 0.2713, 0.9763], ["O", "1a", 0.7394, 0.0008, 0.9742], ["O", "1a", 0.7563, 0.7614, 0.2058], ["O", "1a", 0.7706, 0.2926, 0.7839], ["O", "1a", 0.7958, 0.7757, 0.7222], ["O", "1a", 0.8136, 0.3018, 0.2888], ["O", "1a", 0.8238, 0.0638, 0.518]], "relaxed_in": "r²SCAN", "starting_structure": "a guess, made by putting other elements into another crystal's structure, and relaxing or resizing it with learned potentials"}, "ground_state": {"method": "r²SCAN", "program": "dft", "energy_above_hull_meV_per_atom": 2, "magnetic_order": "none"}, "run_times": {"this_property": ["HSE06 single point (40 atoms, 8 k-points): 1.7 min on 16 vCPUs (Intel Xeon).", "HSE06 DFPT permittivity and Born charges with their ground state (40 atoms, 8 k-points, further k-points of its own for the field's response): 7.8 min on 32 vCPUs (Intel Xeon).", "Together these used 4.6 vCPU-hours."]}}